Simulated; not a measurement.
{"formula": "YGaSi", "space_group": "Imma", "property": "Raman spectrum", "method": {"name": "harmonic modes at Γ, from force constants by perturbation theory in r²SCAN", "program": "The DFT code, with our own scripts for the modes and their symmetries", "known_error": "In our tests on 8 metals, half of 23 measured Raman lines were met within 2.1%, but three were 13 to 15% off."}, "notes": ["Only a few kinds of bond are examined in naming a mode's motion, so it may also stretch others.", "The lines' areas aren't calculated.", "The k-points can move a metal's low modes far: in our tests a denser mesh raised one by half in one metal, and made a large imaginary one real in another."], "caution": "Some of these results are doubtful; see the notes after them.", "values": {"lines_allowed_by_symmetry": 9, "strongest_line_cm-1": null, "strongest_line_percent_of_area": null, "strongest_line_efficiency_1e-9_per_cm_per_sr": null, "total_efficiency_1e-9_per_cm_per_sr": null, "lines": [{"frequency_cm-1": 36, "symmetry": "B2g", "kinetic_energy_and_motion": "Ga 98%"}, {"frequency_cm-1": 117, "symmetry": "B3g", "kinetic_energy_and_motion": "Si 73%, Y 27%"}, {"frequency_cm-1": 136, "symmetry": "B2g", "kinetic_energy_and_motion": "Y 97%"}, {"frequency_cm-1": 137, "symmetry": "Ag", "kinetic_energy_and_motion": "Y 97%"}, {"frequency_cm-1": 151, "symmetry": "B3g", "kinetic_energy_and_motion": "Y 72%, Si 27%"}, {"frequency_cm-1": 231, "symmetry": "Ag", "kinetic_energy_and_motion": "Ga 89%"}, {"frequency_cm-1": 297, "symmetry": "B3g", "kinetic_energy_and_motion": "Ga 99%"}, {"frequency_cm-1": 426, "symmetry": "Ag", "kinetic_energy_and_motion": "Si 91%; stretches Ga–Si"}, {"frequency_cm-1": 429, "symmetry": "B2g", "kinetic_energy_and_motion": "Si 100%; stretches Si–Si"}], "optical_modes_by_where_symmetry_allows_them": {"Raman": "3Ag + 3B2g + 3B3g", "infrared": "2B1u + 2B2u + 2B3u"}}, "structure": {"cell": {"a": 4.116, "b": 4.138, "c": 13.954}, "sites": [["Y", "4e", 0, 0.25, 0.1315], ["Ga", "4e", 0, 0.25, 0.5416], ["Si", "4e", 0, 0.25, 0.7096]], "relaxed_in": "r²SCAN", "starting_structure": "a calculated one from the Alexandria database"}, "ground_state": {"method": "r²SCAN", "program": "dft", "energy_above_hull_meV_per_atom": 0, "magnetic_order": "none"}, "notes_on_the_results": {"notes": ["In r²SCAN the crystal has no gap, so any laser would be in resonance.", "A separate calculation of its harmonic spectrum, by frozen waves, found no imaginary mode at its own wavevectors.", "The remaining notes are on the crystal's structure and ground state.", "The crystal's relaxation began in space group C2/m with 6 atoms in the primitive cell, and ended within 0.03 Å of the higher symmetry of space group Imma."]}, "run_times": {"this_property": ["r²SCAN DFPT Γ-point phonons with their ground state (6 atoms, 720 k-points): 5.2 min on 16 vCPUs (Intel Xeon)."]}}